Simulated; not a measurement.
{"formula": "Mg6Ga12Sn", "space_group": "R-3", "property": "electric field gradients and quadrupole couplings", "method": {"name": "r²SCAN", "program": "dft", "known_error": "In our tests on 74 crystals, 83 quadrupole couplings of various elements lay typically 10% from the measured ones, and within 25% four times in five, though small ones can be far off."}, "notes": ["The gradients are for atoms at rest. Vzz is the tensor's principal value of largest size. A coupling is the size of eQVzz/h, for the isotope's tabulated quadrupole moment Q (Stone, IAEA, INDC(NDS)-0833, 2021). A site's number counts its element's sites in the structure's order.", "Spin–orbit coupling is left out, which can move the gradients at and beside Sn. In our tests it moved some heavy elements' by next to nothing, and Bi's in Bi₂Se₃ by over half.", "The remaining notes are on the crystal's structure and ground state.", "r²SCAN puts grey tin, the reference for Sn, about 0.1 eV per atom too far below white tin, the metal (against the real difference in Mehl et al., arXiv:2010.07168). So a metal's formation energy can be about 0.1 eV too high for each Sn atom, as our fit to measured intermetallics also finds, with a wide scatter. That changes its energy above the hull only where elemental Sn is a competing phase."], "caution": "Some of these results are doubtful; see the notes after them.", "values": {"sites": {"Mg": {"Vzz_1e21_V_per_m2": -0.47, "asymmetry": 0.96, "isotope": "25Mg", "quadrupole_coupling_size_MHz": 2.24, "highest_NQR_line_MHz": 0.597}, "Ga1": {"Vzz_1e21_V_per_m2": 2.34, "asymmetry": 0.86, "Vzz_axis": "at 54° to its shortest bond (to Ga)", "isotope": "69Ga", "quadrupole_coupling_size_MHz": 9.66, "highest_NQR_line_MHz": 5.39}, "Ga2": {"Vzz_1e21_V_per_m2": -2.59, "asymmetry": 0.86, "Vzz_axis": "towards a neighbouring Ga", "isotope": "69Ga", "quadrupole_coupling_size_MHz": 10.7, "highest_NQR_line_MHz": 5.99}, "Sn": {"Vzz_1e21_V_per_m2": -2.72, "asymmetry": 0.0}}}, "structure": {"cell": {"a": 11.603, "c": 9.668}, "sites": [["Mg", "18f", 0.0359, 0.46, 0.7718], ["Ga", "18f", 0.0543, 0.1555, 0.3774], ["Ga", "18f", 0.0662, 0.2226, 0.8033], ["Sn", "3a", 0, 0, 0]], "relaxed_in": "r²SCAN", "starting_structure": "a calculated one from the Alexandria database"}, "ground_state": {"method": "r²SCAN", "program": "dft", "energy_above_hull_meV_per_atom": 132, "magnetic_order": "none"}, "notes_on_the_results": {"notes": ["At Ga1, a coarser mesh of k-points changes the gradient by 6%.", "At Ga2, a coarser mesh of k-points changes the gradient by 7%.", "By Löwdin's projections, Ga1's p orbital along the axis of Vzz holds 0.70 electrons, and the two across it 0.77 each on average; Ga2's p orbital along the axis of Vzz holds 0.82 electrons, and the two across it 0.88 each on average. These counts move charge from anions to cations, so they compare only between sites with like neighbours, and to about 0.03 electron. In our tests an imbalance of under 0.2 electron followed the gradient poorly.", "At Mg and Sn, a coarser mesh of k-points may change the gradient by up to a quarter, or by 0.04 × 10²¹ V/m² where it is small.", "Where the asymmetry is near 1, Vzz's sign and axis say little."]}, "run_times": {"this_property": ["r²SCAN single point with electric field gradients, 2 runs (19 atoms): 18 s (540 k-points) and 22 s (275 k-points) on 16 vCPUs.", "r²SCAN single point (19 atoms, 275 k-points): 31 s on 16 vCPUs (Intel Xeon).", "Together these used 19 vCPU-minutes."]}}